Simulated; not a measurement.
{"formula": "MnCuAu2", "space_group": "Fm-3m", "property": "magnetic ground state among collinear orders", "method": {"name": "r²SCAN", "program": "dft", "known_error": "On metals of V to Ni other than oxides and halides in our tests, it told rightly whether a magnet has a net moment or is an antiferromagnet in 82 of 96, made strong magnets' net moments 14% too large on average, and gave moments to 13 of 22 that have no magnetic order. Its competing phases and elements may have used any of our builds. Put on one zero, their energies agreed within 0.13 meV per atom in nine of ten, but about one magnetic run in fifty ended in another state."}, "notes": ["The moments are spins alone, and a site's is that within a sphere whose radius is about 0.4 of its atom's shortest bond.", "The values with spin–orbit coupling rest on a further run, with no atom moved and the spins started along c. All the others leave it out.", "Plain r²SCAN's moments in the antiferromagnetic metals that we tested were about right where the measured ones are large, but 1 to 2 μB too high where those are about 2 μB or less. Plain r²SCAN also gives moments, small or large, to many metals that have no magnetic order."], "caution": "Some of these results are doubtful; see the notes after them.", "values": {"magnetic_order": "antiferromagnetic", "kind_of_order_is_decided_in_this_method": false, "net_moment_μB_per_formula_unit": 0.0, "site_moments_μB": {"Mn": [4.18, -4.18], "Au": [0.04, -0.04]}, "with_spin_orbit": {"sizes_of_spin_moments_μB": {"Mn": 4.17}}, "without_it_on_the_same_k_points": {"sizes_of_spin_moments_μB": {"Mn": 4.18}}, "list_of_orders": [{"order": "the ground state's order (spins opposed in half of the Mn–Mn pairs at 4.44 Å and all at 6.28 Å)", "energy_meV_per_magnetic_atom": -14.1}, {"order": "spins opposed in 2/3 of the Mn–Mn pairs at 4.44 Å and 1/3 at 6.28 Å", "energy_meV_per_magnetic_atom": -12.2}, {"order": "parallel spins", "energy_meV_per_magnetic_atom": 0}, {"order": "spins opposed in 2/3 of the Mn–Mn pairs at 4.44 Å and none at 6.28 Å", "energy_meV_per_magnetic_atom": 37}]}, "structure": {"cell": {"a": 6.282}, "sites": [["Mn", "4a", 0, 0, 0], ["Cu", "4b", 0.5, 0.5, 0.5], ["Au", "8c", 0.25, 0.25, 0.25]], "relaxed_in": "r²SCAN", "starting_structure": "a calculated one from the Alexandria database"}, "ground_state": {"method": "r²SCAN", "program": "dft", "energy_above_hull_meV_per_atom": 36}, "notes_on_the_results": {"notes": ["By their coarse meshes of k-points, the list's energies can be several meV off.", "The magnetic order is undecided, since the lowest states are too close to rank with confidence. One of them has a net moment of 4.3 μB per formula unit, and the values are for another. Spins are opposed in half of the Mn–Mn pairs at 4.44 Å and in all at 6.28 Å. The spins form alternating (111) layers, 3.6 Å apart.", "This is the lowest state found from four collinear starts. The list's distances and energies, per Mn, are from rougher runs with fewer k-points, on the structure relaxed from parallel spins. With the two compared states relaxed and with the full k-points, this state lies 3.8 meV per Mn below parallel spins.", "By our own fit to the orders' energies, the couplings compete. So a non-collinear order, which this search leaves out, is likely to be lower."]}}